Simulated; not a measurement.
{"formula": "Sc2IrGe", "space_group": "P2_1/m", "property": "orbital make-up of the electronic states", "method": {"name": "r²SCAN, with Löwdin's projections of the states", "program": "our DFT code", "known_error": "In our tests on 61 crystals, our DFT code and VASP agreed within 0.05 eV on a centre and 1 point on a share nine times in ten, but another choice of orbitals often changes a share by 10 to 60% of itself, and typically moves a centre by 0.1 eV, or by 0.3 for an early metal's d and 0.7 for a metal's p."}, "notes": ["Our DFT code projects the states on free atoms' orbitals, made orthogonal by Löwdin's method, and our own script averages over energy, so counts and shares are approximate.", "A shell's centre is the mean energy of the middle 80% of its filled states, over all its element's atoms, and its marks are the means around their 10% and 90% points. Its count includes its share of the bonds, so a formally empty shell has one too.", "Energies are from the Fermi level, and states are counted down to −12 eV, or −17 for Sc 3d, Ge 4s and Ge 4p. A shell may have gaps between its marks, so its centre is a mean and needn't be a level. Weight in a distant band can pull a mark far out, and the centre too.", "Densities of states are of both spins, and are converged to about 5%, except beside narrow peaks and in dips. Those at the Fermi level are averaged over about 0.1 eV, so beside a steep edge they take in its tail.", "The rest of the states lies in shells that aren't named, such as most elements' outer s, or in no orbital, as between the atoms. Most metals' empty p shells aren't projected on, so their neighbours' counts and shares take in part of that weight.", "The d shell of Sc is wide enough to take in part of the neighbours' states, so its weight in the filled states and at the Fermi level can be too high.", "These states are calculated without spin–orbit coupling, which would split Ir 5d."], "structure": {"cell": {"a": 5.455, "b": 4.329, "c": 6.671, "beta": 110.73}, "sites": [["Sc", "2e", 0.1848, 0.25, 0.43], ["Sc", "2e", 0.2314, 0.25, 0.9121], ["Ir", "2e", 0.645, 0.25, 0.296], ["Ge", "2e", 0.6733, 0.25, 0.7829]], "relaxed_in": "r²SCAN", "starting_structure": "a calculated one from the Alexandria database"}, "values": {"filled_shells": {"Sc 3d": {"electrons_per_atom": 1.8, "centre_eV": -2.06, "lower_mark_eV": -5.1, "upper_mark_eV": -0.4}, "Ir 5d": {"electrons_per_atom": 8.1, "centre_eV": -2.63, "lower_mark_eV": -3.9, "upper_mark_eV": -1.2}, "Ge 4s": {"electrons_per_atom": 1.5, "centre_eV": -8.82, "lower_mark_eV": -9.7, "upper_mark_eV": -4.0}, "Ge 4p": {"electrons_per_atom": 3.3, "centre_eV": -2.81, "lower_mark_eV": -5.0, "upper_mark_eV": -0.5}}, "states_at_the_fermi_level_per_eV_per_atom": 0.49, "mean_states_per_eV_per_atom_in_ranges_from_the_fermi_level": {"−1.5 to 0 eV": 0.7, "−0.3 to 0 eV": 0.56, "0 to 0.3 eV": 0.4, "0 to 1.5 eV": 0.48}, "shares_at_the_fermi_level_percent": {"Sc 3d": 45, "Ge 4p": 24, "Ir 5d": 14, "Ge 4s": 1, "the rest": 15}, "states_at_the_fermi_level_per_eV_per_atom_of_its_element": {"Sc 3d": 0.45, "Ir 5d": 0.29, "Ge 4s": 0.027, "Ge 4p": 0.48}}, "ground_state": {"method": "r²SCAN", "program": "our DFT code", "energy_above_hull_meV_per_atom": 72, "magnetic_order": "none"}, "notes_on_the_results": {"notes": ["Within 1.5 eV of the Fermi level the density of states, per eV and atom and averaged over about 0.1 eV, is highest (1.05) at −0.85 eV. It stays above half of that from −1.23 to −0.03 eV. Within 1.5 eV of the Fermi level it is lowest (0.21) at +0.65 eV."]}, "run_times": {"this_property": ["Our DFT code, r²SCAN single point with density of states (8 atoms, 336 k-points, 2,145-point k-mesh for the density of states): 30 s on 16 vCPUs (AMD EPYC)."]}}